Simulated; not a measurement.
{"formula": "BeSO4", "space_group": "I-4", "property": "relaxed structure and ground state", "method": {"name": "PBE0", "program": "dft", "in_general": "The crystal is relaxed with density functional theory in a plane-wave PAW code, using PBE0, a hybrid functional with a quarter of exact exchange, with spin. DFT starts from a learned potential's guess (PET-MAD or PET-OMat) where that lies near the starting structure, and from the starting structure too where the guess goes far. A few collinear magnetic orders are tried wherever a moment survives, and the relaxation keeps the starting symmetry unless such an order lowers it. All this is at 0 K, for perfectly ordered crystals, without zero-point energy, spin–orbit coupling, a Hubbard U or long-range dispersion forces. Here r²SCAN relaxes each crystal first and searches its magnetic orders. PBE0 then relaxes it again on a coarser k-mesh, and its energy is corrected to the usual mesh by the change that r²SCAN shows between the two. In HSE06, where we tested it, that leaves an error of about 2 meV per atom in an insulator, and up to 20 in a metal. Where both functionals give a crystal no moments and a gap of over 0.15 eV, and r²SCAN shows that the coarser mesh displaces its structure, that is corrected in the same way."}, "structure": {"cell": {"a": 4.567, "c": 6.914}, "sites": [["Be", "2a", 0, 0, 0], ["S", "2c", 0, 0.5, 0.25], ["O", "8g", 0.1252, 0.2667, 0.1302]], "relaxed_in": "PBE0", "starting_structure": "a measured one from the Crystallography Open Database", "before_relaxation": {"space_group": "I-4", "cell": {"a": 4.49, "c": 6.9}, "sites": [["Be", "2a", 0, 0, 0], ["S", "2c", 0, 0.5, 0.25], ["O", "8g", 0.128, 0.266, 0.12]]}}, "values": {"volume_Å3_per_atom": 12.02, "density_g_per_cm3": 2.42, "formation_energy_eV_per_atom": -1.924, "band_gap_eV": 9.88, "least_direct_gap_eV": 9.99, "magnetic_order": "none"}, "measured": ["Measured at an unlisted temperature: a = 4.490 Å and c = 6.900 Å (Tschermaks Mineralogische und Petrographische Mitteilungen 5, 227, 1955; COD 1528540). The relaxed volume is 3.7% larger. In the measured cell, the relaxed fractional coordinates put every atom within 0.08 Å of its measured place. One S atom's 4 nearest O in the measured crystal lie at a mean of 1.50 Å, and in the relaxed one the same atoms lie at a mean of 1.47 Å. Either the calculation or the measurement may be at fault, since published coordinates are often much less sure than the cell."], "notes_on_the_results": {"notes": ["Relaxed BeSO₄: space group I-4, 6 atoms in the primitive cell, 12.02 Å³ per atom, 2.42 g/cm³", "Neighbours: Be has 4 O at 1.62 Å [BeO₄ tetrahedron]. S has 4 O at 1.47 Å. O has 1 S at 1.47 Å and 1 Be at 1.62 Å.", "Formation energy: −1.924 eV per atom, from hcp Be (space group P6_3/mmc), orthorhombic S₈ (space group Fddd) and O₂ molecules.", "Magnetism: no moments.", "r²SCAN had relaxed the crystal to 11.63 Å³ per atom.", "Band gap (PBE0): 9.88 eV, indirect, from a point near k = (0.44, 0.29, 0) to Γ. The least direct gap is 9.99 eV, at Γ. On this structure r²SCAN's gap is 7.87 eV, and its least direct gap is 7.96 eV. Here k is in the reciprocal axes of the conventional cell."]}, "run_times": {"this_calculation": ["r²SCAN single point, 4 runs (6 atoms): from 3 s (4×4×4 k-mesh) to 7 s (576 k-points) on 4 vCPUs (AMD EPYC), summing to 21 s.", "r²SCAN relaxation (6 atoms, 5×5×5 k-mesh, 6 steps): 8 s on 4 vCPUs (AMD EPYC).", "PBE0 relaxation (6 atoms, 4×4×4 k-mesh, 6 steps): 16 s on 16 vCPUs (AMD EPYC).", "r²SCAN single point with band energies, 3 runs (6 atoms, 5×5×5 k-mesh): from 3 s (bands at 15 k-points) to 5 s (bands at 129 k-points) on 4 vCPUs (AMD EPYC), summing to 12 s.", "PBE0 single point with band energies (6 atoms, 4×4×4 k-mesh, bands at 2 k-points): 6 s on 16 vCPUs (AMD EPYC).", "Together these used 8.6 vCPU-minutes."]}}